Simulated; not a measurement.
{"formula": "Sc3SiC3", "space_group": "Cmcm", "property": "plasma frequency and Fermi velocity", "method": {"name": "r²SCAN", "program": "The DFT code and BoltzTraP2 26.3.1", "known_error": "In our tests on 28 metals, its plasma frequencies missed the measured ones by 13% in the median and were mostly too high, most of all in the magnets Fe and FeSn, at 1.7 and 2.6 times the measured."}, "notes": ["BoltzTraP2 interpolated the bands from 510 irreducible k-points. The sums over the Fermi surface are at 300 K, without spin–orbit coupling. The plasma frequency is Drude's, unscreened. All electrons are taken to have one mean free path λ, which isn't calculated. Correlations that make electrons heavier are left out."], "values": {"plasma_frequency_eV": 2.53, "rms_fermi_velocity_1e5_m_per_s": 3.61, "resistivity_times_mean_free_path_1e-16_ohm_m2": 28.1, "lowest_plasma_frequency_eV": 1.52, "highest_plasma_frequency_eV": 3.72, "resistivity_times_mean_free_path_along_best_axis_1e-16_ohm_m2": 13.2, "resistivity_times_mean_free_path_along_worst_axis_1e-16_ohm_m2": 74.2}, "structure": {"cell": {"a": 8.156, "b": 9.812, "c": 4.639}, "sites": [["Sc", "4c", 0, 0.1062, 0.25], ["Sc", "8g", 0.2267, 0.3796, 0.25], ["Si", "4c", 0, 0.6918, 0.25], ["C", "4c", 0, 0.8836, 0.25], ["C", "8g", 0.2115, 0.6233, 0.25]], "relaxed_in": "r²SCAN", "starting_structure": "a calculated one from the Alexandria database"}, "ground_state": {"method": "r²SCAN", "program": "dft", "energy_above_hull_meV_per_atom": 11, "magnetic_order": "none"}, "notes_on_the_results": {"notes": ["The plasma frequency is 3.72 eV along c, 1.76 along a and 1.52 along b, with a root mean square of 2.53. On their own k-mesh, these sums have 0.25 states per eV and atom at the Fermi level.", "The resistivity times λ is 13.2 × 10⁻¹⁶ Ω m² along c, 56.6 along a and 74.2 along b, with a harmonic mean of 28.1."]}, "run_times": {"this_property": ["r²SCAN single point with band energies, 5 runs (14 atoms, 252 k-points): from 9 s (bands at 80 k-points) to 16 s (bands at 320 k-points) on 16 vCPUs (AMD EPYC), summing to 63 s.", "BoltzTraP2, band interpolation and Boltzmann transport, 3 runs (14 atoms): from 3 s (5 bands, 80 irreducible k-points) to 3 s (5 bands, 510 irreducible k-points) on 4 vCPUs (AMD EPYC), summing to 9 s.", "Together these used 17 vCPU-minutes."]}}